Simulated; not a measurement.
{"formula": "Y4NbN5", "space_group": "I4", "property": "plasma frequency and Fermi velocity", "method": {"name": "r²SCAN", "program": "The DFT code and BoltzTraP2 26.3.1", "known_error": "In our tests on 28 metals, its plasma frequencies missed the measured ones by 13% in the median and were mostly too high, most of all in the magnets Fe and FeSn, at 1.7 and 2.6 times the measured."}, "notes": ["BoltzTraP2 interpolated the bands from 282 irreducible k-points. The sums over the Fermi surface are at 300 K, without spin–orbit coupling. The plasma frequency is Drude's, unscreened. All electrons are taken to have one mean free path λ, which isn't calculated. Correlations that make electrons heavier are left out."], "values": {"plasma_frequency_eV": 4.24, "rms_fermi_velocity_1e5_m_per_s": 5.9, "resistivity_times_mean_free_path_1e-16_ohm_m2": 16.5, "lowest_plasma_frequency_eV": 3.95, "highest_plasma_frequency_eV": 4.76, "resistivity_times_mean_free_path_along_best_axis_1e-16_ohm_m2": 13.7, "resistivity_times_mean_free_path_along_worst_axis_1e-16_ohm_m2": 18.4}, "structure": {"cell": {"a": 7.525, "c": 4.827}, "sites": [["Y", "8c", 0.1005, 0.2993, 0], ["Nb", "2a", 0, 0, 0.4708], ["N", "2a", 0, 0, 0.0387], ["N", "8c", 0.0948, 0.2829, 0.4963]], "relaxed_in": "r²SCAN", "starting_structure": "a calculated one from the Alexandria database"}, "ground_state": {"method": "r²SCAN", "program": "dft", "energy_above_hull_meV_per_atom": 73, "magnetic_order": "none"}, "notes_on_the_results": {"notes": ["The plasma frequency is 3.95 eV in the ab plane and 4.76 along c, with a root mean square of 4.24. On their own k-mesh, these sums have 0.27 states per eV and atom at the Fermi level.", "The resistivity times λ is 18.4 × 10⁻¹⁶ Ω m² in the ab plane and 13.7 along c, with a harmonic mean of 16.5."]}, "run_times": {"this_property": ["r²SCAN single point with band energies (10 atoms, 320 k-points, bands at 94 k-points): 23 s on 4 vCPUs (AMD EPYC).", "r²SCAN single point with band energies, 2 runs (10 atoms, 320 k-points): 15 s (bands at 320 k-points) and 16 s (bands at 282 k-points) on 16 vCPUs.", "BoltzTraP2, band interpolation and Boltzmann transport, 2 runs (10 atoms, 5 bands): 6 s (94 irreducible k-points) and 6 s (282 irreducible k-points) on 4 vCPUs (AMD EPYC).", "Together these used 11 vCPU-minutes."]}}